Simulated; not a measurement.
{"formula": "C6H7BrN2O3Pb", "space_group": "P2_1/c", "property": "refractive index and optical absorption", "method": {"name": "r²SCAN+rVV10 by independent particles, moved to HSE06's gap, without excitons, local fields, phonons or spin–orbit coupling", "program": "dft", "known_error": "In our tests on 54 crystals with direct gaps over 1.2 eV, it missed the refractive index measured below the gap by 3% on average, while Abbe numbers were about a quarter too high, and absorption near the edge was often only half the measured."}, "notes": ["Local fields would lower the index and the absorption most for light polarised perpendicular to its layers. In our tests on four layered semiconductors, that index less the one within the layers was 0.2 to 0.6 too high, so a large birefringence may be half the real one, and a small one many times too small or of the wrong sign. If p, d or f levels of Pb form a band edge, spin–orbit coupling mixes them, which can brighten a weak or forbidden transition, though not one that parity forbids, and can shrink the spread between polarisations.", "The onsets share the error of HSE06's gap. In our tests on 150 semiconductors to which it gave 1 to 4 eV, HSE06 missed the measured gap by 0.3 eV on average, and was up to about 1 eV too narrow in ionic ones.", "In our tests on five halides of Tl or Pb, HSE06's gap with the coupling was 0.4 to 1.0 eV narrower than the measured one.", "The remaining notes are on the crystal's structure and ground state.", "The gap in r²SCAN+rVV10 is typically 20 to 30% too narrow, by our tests."], "caution": "Some of these results are doubtful; see the notes after them.", "values": {"refractive_index_at_long_wavelengths": 1.84, "electronic_permittivity": 3.39, "refractive_index_at_589_nm": 1.89, "refractive_index_at_589_nm_by_polarisation": {"at 3° from a": 1.8, "nearly perpendicular to the ab plane": 1.92, "along b": 1.96}, "birefringence_at_long_wavelengths": 0.141, "birefringence_at_589_nm": 0.157, "abbe_number": 20, "onset_of_direct_absorption_at_1_per_μm_eV": 3.43, "onset_above_band_gap_eV": 0.36, "onset_of_direct_absorption_at_10_per_μm_eV": 4.5, "direct_absorption_at_589_nm_per_μm": 0, "efficiency_of_an_ideal_solar_cell_0.5_μm_thick_by_direct_absorption_percent": 1.8}, "structure": {"cell": {"a": 7.499, "b": 6.69, "c": 18.807, "beta": 96.97}, "sites": [["Pb", "4e", 0.2022, 0.2328, 0.2174], ["C", "4e", 0.038, 0.0861, 0.8611], ["C", "4e", 0.132, 0.2306, 0.393], ["C", "4e", 0.1467, 0.1944, 0.4662], ["C", "4e", 0.2732, 0.5665, 0.877], ["C", "4e", 0.2844, 0.6065, 0.9505], ["C", "4e", 0.3624, 0.7054, 0.4829], ["O", "4e", 0.0187, 0.0704, 0.7929], ["O", "4e", 0.0185, 0.039, 0.0981], ["O", "4e", 0.2337, 0.5459, 0.1387], ["N", "4e", 0.1979, 0.1002, 0.3492], ["N", "4e", 0.2223, 0.0276, 0.4943], ["H", "4e", 0.0954, 0.1992, 1.0023], ["H", "4e", 0.237, -0.0262, 0.5867], ["H", "4e", 0.2574, 0.6191, 0.5047], ["H", "4e", 0.3263, 0.6711, 0.8406], ["H", "4e", 0.3149, 0.6554, 0.1542], ["H", "4e", 0.4208, 0.6147, 0.4436], ["H", "4e", 0.4647, 0.7384, 0.5279], ["Br", "4e", 0.491, 0.5616, 0.6885]], "relaxed_in": "r²SCAN+rVV10", "starting_structure": "a measured one from the Crystallography Open Database"}, "ground_state": {"method": "r²SCAN+rVV10", "program": "dft", "energy_above_hull_meV_per_atom": 172, "magnetic_order": "none"}, "notes_on_the_results": {"notes": ["Every transition is moved up by 0.87 eV, which makes the least direct gap 3.07 eV, as in HSE06. That is also its band gap, to within 0.02 eV.", "The transition across r²SCAN+rVV10's least direct gap, at Γ, is forbidden or nearly so: its Kane energy 2|p|²/m is under 0.01 eV. The first transition at that point whose mean Kane energy is 1 eV or more lies 1.42 eV higher.", "Direct absorption that is under 1 per μm, but can still matter in a thick piece, begins at the least direct gap of 3.07 eV.", "Some polarisation reaches 1 per μm at 3.32 eV, and at 3.54 eV all of them do, a spread of 0.22 eV. The first polarisation lies nearly perpendicular to the bc plane and the last at 19° from c, 79° apart.", "Up to 10 eV, the mean ε₂, smoothed by 0.1 eV, has 6 peaks, of which the lowest in energy and the most prominent are 0.25 at 3.7 eV, 2.6 at 4.8 eV, 3.3 at 5.9 eV and 4.0 at 7.6 eV.", "Sunlight (AM1.5G) offers 1.5 mA/cm² above the band gap of 3.06 eV, of which a film 500 nm thick on a mirror, with no reflection at its front, absorbs 0.7. With only the radiative loss of a perfect absorber with that gap, a film's efficiency would be 1.8%.", "Spin–orbit coupling, which is left out, narrows the least direct gap by 0.05 eV, and may move the onsets by as much.", "The remaining notes are on the crystal's structure and ground state.", "The crystal's relaxation moved far from the starting structure."]}, "run_times": {"this_property": ["HSE06 single point with band energies (80 atoms, 9 k-points, bands at 8 k-points): 45 s on 32 vCPUs (AMD EPYC).", "r²SCAN+rVV10 single point with independent-particle optics (80 atoms, 18 k-points, 372 bands, k·p interpolation between the k-points): 62 s on 16 vCPUs (AMD EPYC).", "r²SCAN+rVV10 single point with independent-particle optics (80 atoms, 18 k-points, 1 k-point for the optics, 107 empty bands): 45 s on 16 vCPUs (AMD EPYC).", "Together these used 53 vCPU-minutes."]}}